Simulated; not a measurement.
{"formula": "Sb3AsS6", "space_group": "Cmc2_1", "property": "Pockels effect", "method": {"name": "r²SCAN perturbation theory for χ⁽²⁾, the Raman tensors and the Born charges, and r²SCAN+rVV10 finite displacements for the vibrations at Γ, in a clamped cell at 0 K and at low optical frequency", "program": "The DFT code, with our own scripts for combining those by Veithen, Gonze and Ghosez's formula", "known_error": "In our tests of χ⁽²⁾, from which the electrons' part follows, on 17 crystals with gaps over 1.5 eV in r²SCAN, a main entry was typically 15% from the one measured with infrared light and at worst 3 times it, in NaNO₂, and small entries were far rougher."}, "notes": ["The electrons' response keeps r²SCAN's own gap, which is about 1.7 eV on its k-mesh, though a mesh can miss the band edges. The electrons' part of r doesn't rest on the vibrations, and is given for its own best directions.", "The values leave out spin–orbit coupling.", "The remaining notes are on the crystal's structure and ground state.", "The gap in r²SCAN+rVV10 is typically 20 to 30% too narrow, by our tests."], "caution": "The crystal's structure or ground state is in some doubt; see the notes after the results.", "structure": {"cell": {"a": 10.45, "b": 15.54, "c": 6.658}, "sites": [["Sb", "4a", 0, 0.1093, 0], ["Sb", "8b", 0.1907, 0.3799, 0.103], ["As", "4a", 0, 0.3273, 0.529], ["S", "4a", 0, 0.2544, 0.8337], ["S", "4a", 0, 0.4619, 0.2236], ["S", "8b", 0.1625, 0.2635, 0.3622], ["S", "8b", 0.17, 0.029, 0.8213]], "relaxed_in": "r²SCAN+rVV10", "starting_structure": "a calculated one from the Alexandria database"}, "values": {"largest_r_pm_per_V": null, "largest_n3r_pm_per_V": null, "largest_n3r_over_the_permittivity_along_the_field_pm_per_V": null, "largest_electrons_part_pm_per_V": 2.6, "refractive_indices_for_light_polarised": {"along a": 2.896, "along b": 2.902, "along c": 2.847}}, "ground_state": {"method": "r²SCAN+rVV10", "program": "dft", "energy_above_hull_meV_per_atom": 102, "magnetic_order": "none"}, "notes_on_the_results": {"notes": ["No r is given. A polar vibration, at 16i cm⁻¹, is too near zero to tell whether the crystal would distort, since for such a vibration a real frequency under 20 cm⁻¹ can't be told from an imaginary one. That vibration's kinetic energy is 49% S and 44% Sb.", "The remaining notes are on the crystal's structure and ground state.", "The crystal's relaxation moved far from the starting structure.", "Another structure of this formula, one from the Materials Project in space group Pmc2_1, whose strongest bonds, judged by their lengths, form chains, lies 82 meV per atom below the crystal."]}, "run_times": {"this_property": ["r²SCAN DFPT Raman tensors and χ⁽²⁾ with their ground state (20 atoms, 36 k-points, further k-points of its own for the field's response): 11 min on 16 vCPUs (Intel Xeon).", "r²SCAN+rVV10 finite-difference Γ-point phonons with their ground state (20 atoms, 32 k-points): 6.4 min on 16 vCPUs (Intel Xeon).", "r²SCAN DFPT permittivity and Born charges with their ground state (20 atoms, 32 k-points, further k-points of its own for the field's response): 40 s on 16 vCPUs (Intel Xeon).", "Together these used 4.9 vCPU-hours."]}}